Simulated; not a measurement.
{"formula": "BSb", "space_group": "F-43m", "property": "the gap's shift by zero-point motion and by warming, and its slope", "method": {"name": "the gap with temperature, starting from the crystal as relaxed in r²SCAN", "program": "VASP 6.6.1; our DFT code; the learned potential PET-OMAD; the learned potential PET-MAD", "settings": {"functional": "r2SCAN"}, "run_in": "r²SCAN", "by_quantity": ["band gap: r²SCAN's gap plus its shift to 300 K, by r²SCAN's harmonic phonons, and in part a learned potential's expansion of a structure that it relaxed and DFT didn't", "slope of the gap with temperature, zero-point shift of the gap: r²SCAN's harmonic phonons, and in part a learned potential's expansion of a structure that it relaxed and DFT didn't"], "in_general": "Second-order perturbation theory (Allen, Heine and Cardona, non-adiabatic) shifts the ground state's band edges by PBEsol's or r²SCAN's harmonic phonons, corrected for long polar waves. Thermal expansion comes from a learned potential, which relaxes the crystal itself, and its effect from the ground state's method. Anharmonicity, spin–orbit coupling and excitons are omitted. PBE's zero-point shifts mostly lie within 25% of measured ones (Miglio and others, 2020), and slopes are usually too gentle. A run that names no functional takes r²SCAN where the tool allows that for the crystal, and otherwise PBEsol. In our tests on 15 crystals, r²SCAN's zero-point shifts were 40% over measured ones at the median. PBEsol's shifts are ABINIT's or Quantum ESPRESSO 7.5's, with our own pseudopotentials. r²SCAN's are VASP's, from displaced supercells. Our scripts join the sums and work out α, the expansion, supercells' force constants and, outside ABINIT, the longest waves."}, "structure": {"cell": {"a": 5.248}, "sites": [["B", "4a", 0, 0, 0], ["Sb", "4c", 0.25, 0.25, 0.25]], "relaxed_in": "r²SCAN", "starting_structure": "a calculated one from the Materials Project"}, "values": {"zero-point_shift_of_the_gap_with_r²SCAN's_phonons_in_meV": -58, "shift_of_the_gap_at_300_K_from_the_static_crystal's_with_r²SCAN's_phonons_in_meV": -101, "change_of_the_gap_with_temperature_near_300_K_with_r²SCAN's_phonons_in_meV/K": -0.222, "change_of_the_gap_with_temperature_near_300_K_at_a_fixed_lattice_with_r²SCAN's_phonons_in_meV/K": -0.238, "zero-point_shift_of_the_gap_at_a_fixed_lattice_with_r²SCAN's_phonons_in_meV": -65, "shift_of_the_gap_at_300_K_at_a_fixed_lattice_with_r²SCAN's_phonons_in_meV": -111, "band_gap_at_300_K_with_r²SCAN's_phonons_in_eV": 0.76, "Fröhlich_coupling_α_of_the_more_strongly_coupled_carrier_with_r²SCAN's_phonons": 0.0}, "notes_on_the_results": {"notes": ["The gap with temperature, by the non-adiabatic theory of Allen, Heine and Cardona in VASP, with r²SCAN's electrons and harmonic phonons in the ground state's own cell. Between the ground state's band edges this calculation has a gap of 0.86 eV.", "At a fixed lattice, zero-point motion moves the valence edge (at Γ) by +32 meV and the conduction edge (at X) by −33, and so the gap by −65. At 300 K these are +46, −65 and −111 meV.", "For comparison, the long-range field of polar phonons alone would bind a hole by 3 meV (α = 0.034, with ⟨√m⟩² = 0.3 electron masses), and an electron by 3 meV (α = 0.041, with ⟨√m⟩² = 0.45 electron masses). That is Fröhlich's αħω, with ε∞ = 10.8, ε₀ = 11.4 and a mean polar phonon of 77 meV. The Born charges and ε∞ are by perturbation theory in our DFT code, with r²SCAN.", "The phonons' mean energy is 46 meV. The atoms' root mean square displacements along one axis at 0 and 300 K are, in pm: B 5.6 and 7.4; Sb 3.2 and 6.2.", "The thermal expansion is by the quasi-harmonic approximation to first order, in the learned potential PET-OMAD, on a structure that the potential relaxed and DFT didn't. Put on the ground state's own cell, it changes the volume by +0.71% at 0 K and +0.92% at 300 K. In r²SCAN that moves the gap by +8 and +10 meV, with a slope of +0.015 meV/K near 300 K. A second learned potential, PET-MAD, gives its own expansion, likewise of a structure that it relaxed, by which the gap in r²SCAN moves by +9 and +11 meV, with a slope of +0.018 meV/K. Such potentials' expansions are typically 10 to 20% off measurement.", "In all, the gap lies −58 meV from the static crystal's at 0 K, and −101 meV at 300 K. Near 300 K it changes by −0.222 meV/K: −0.238 by vibrations and +0.015 by expansion. With r²SCAN's static gap of 0.86 eV, that leaves 0.76 eV at 300 K.", "The phonons were calculated in one supercell, of 54 atoms and with one wave vector for its electrons, and interpolated to a mesh of 32×32×32, with a correction for longer polar waves. Halving that mesh moves the shifts at 0 and 300 K by 1 and 0 meV, and the slope by 0.01 meV/K. Spin–orbit coupling is left out, which with Sb can change an edge and its shift."], "on_the_method": {"caveats": ["A second learned potential, PET-MAD, gives its own expansion, likewise of a structure that it relaxed, by which the gap in r²SCAN moves by +9 and +11 meV, with a slope of +0.018 meV/K. Such potentials' expansions are typically 10 to 20% off measurement."]}}, "run_times": {"this_calculation": ["Our DFT code, r²SCAN single point, 8 runs (2 atoms): from 5 s to 15 s (both of those: 1,024 k-points) on 4 vCPUs (Intel Xeon), summing to 96 s.", "Our DFT code, r²SCAN DFPT permittivity and Born charges with their ground state (2 atoms, 432 k-points, further k-points of its own for the field's response): 36 s on 4 vCPUs (Intel Xeon).", "The learned potential PET-OMAD, relaxation, and quasi-harmonic phonons in supercells (2-atom unit cell): 34 s on 4 vCPUs (AMD EPYC).", "Our DFT code, r²SCAN single point with band energies, 8 runs (2 atoms, 9×9×9 k-mesh): from 3 s (bands at 7 k-points) to 14 s (bands at 29 k-points) on 4 vCPUs, summing to 68 s.", "The learned potential PET-MAD, relaxation, and quasi-harmonic phonons in supercells (2-atom unit cell): 40 s on 4 vCPUs (AMD EPYC)."]}}